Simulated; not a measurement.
{"formula": "Y2TiNbGe2", "space_group": "P-4m2", "property": "altermagnetism and spin splitting", "method": {"name": "r²SCAN", "program": "dft", "known_error": "Its classing of a given order agreed with a second analysis for all 137 antiferromagnets in our tests, so it is as sure as the calculated order and structure."}, "notes": ["The remaining notes are on the crystal's structure and ground state.", "r²SCAN can give a metal moments that are too large, or that the real one lacks, and can choose the wrong order."], "values": {"is_altermagnet": false, "largest_spin_moment_within_a_sphere_μB": 0.16}, "structure": {"cell": {"a": 4.023, "c": 7.807}, "sites": [["Y", "2g", 0, 0.5, 0.3474], ["Ti", "1a", 0, 0, 0], ["Nb", "1b", 0.5, 0.5, 0], ["Ge", "2g", 0, 0.5, 0.7574]], "relaxed_in": "r²SCAN", "starting_structure": "a calculated one from the Open Quantum Materials Database"}, "ground_state": {"method": "r²SCAN", "program": "dft", "energy_above_hull_meV_per_atom": 12, "magnetic_order": "antiferromagnetic"}, "notes_on_the_results": {"notes": ["In the calculated order, spins are parallel out to 5.69 Å, and opposed in all of the Y–Y pairs at 6.13 Å and in none at 6.79 Å. The real crystal's pattern can be another.", "It isn't an altermagnet, since a translation takes one spin's atoms to the other's, which makes the two spins' bands the same at every k-point. None of the orders that were searched is one."]}}